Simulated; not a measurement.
{"formula": "K2MnH5", "space_group": "P4/mmm", "property": "magnetic ground state among collinear orders", "method": {"name": "r²SCAN", "program": "dft", "known_error": "On insulators without a U in our tests, it told rightly whether a magnet has a net moment or is an antiferromagnet in 124 of 135, missed measured ordered moments by 0.4 μB on average, and gave an order to 9 of 22 that really have none. Its competing phases and elements may have used any of our builds. Put on one zero, their energies agreed within 0.13 meV per atom in nine of ten, but about one magnetic run in fifty ended in another state."}, "notes": ["The moments are spins alone, and a site's is that within a sphere whose radius is about 0.4 of its atom's shortest bond.", "A label such as H2 counts that element's sites, in the structure's order."], "caution": "Some of these results are doubtful; see the notes after them.", "values": {"magnetic_order": "antiferromagnetic", "kind_of_order_is_decided_in_this_method": true, "net_moment_μB_per_formula_unit": 0.0, "site_moments_μB": {"Mn": [2.83, -2.83], "H2": [0.03, -0.03]}, "list_of_orders": [{"order": "the ground state's order (spins opposed in all of the Mn–Mn pairs at 3.89 Å and all at 5.76 Å)", "energy_meV_per_magnetic_atom": -85}, {"order": "spins opposed in all of the Mn–Mn pairs at 3.89 Å and none at 5.76 Å", "energy_meV_per_magnetic_atom": -84}, {"order": "parallel spins", "energy_meV_per_magnetic_atom": 0}, {"order": "spins opposed in none of the Mn–Mn pairs at 3.89 Å and half at 5.76 Å", "energy_meV_per_magnetic_atom": 37}]}, "structure": {"cell": {"a": 5.76, "c": 3.892}, "sites": [["K", "2e", 0, 0.5, 0.5], ["Mn", "1a", 0, 0, 0], ["H", "1b", 0, 0, 0.5], ["H", "4j", 0.2077, 0.2077, 0]], "relaxed_in": "r²SCAN", "starting_structure": "a calculated one, made by putting other elements into a structure from the Materials Project or the Crystallography Open Database and relaxing it with the learned potential PET-OMat"}, "ground_state": {"method": "r²SCAN", "program": "dft", "energy_above_hull_meV_per_atom": 9}, "notes_on_the_results": {"notes": ["By their coarse meshes of k-points, the list's energies can be several meV off.", "Spins are opposed in all of the Mn–Mn pairs at 3.89 Å. The spins form alternating (111) layers, 2.8 Å apart.", "This is the lowest state found from 20 collinear starts. The list's distances and energies, per Mn, are from rougher runs with fewer k-points, on one structure close to the final one. With the two compared states relaxed and with the full k-points, this state lies 61 meV per Mn below parallel spins. In rougher runs, whose k-points may differ, another magnetic order lies only 1.0 meV per Mn above the one that is given, and has a gap in r²SCAN that is about 0.6 eV narrower. The list leaves out further states, from +63 up. In the list, the states at 0 and +37 are metals.", "Without a U, the gap in r²SCAN of a compound with moments on an open d shell can be several times too narrow."]}}